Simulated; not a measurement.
{"formula": "CsGdZnSe3", "space_group": "Cmcm", "property": "infrared spectrum", "method": {"name": "r²SCAN+rVV10, from the harmonic vibrations at Γ and the Born charges, with those charges from Berry phases, and with the electronic permittivity in HSE06", "program": "dft", "known_error": "In our tests of r²SCAN on 200 measured infrared and Raman lines of 41 crystals, half of the frequencies were within 1.6% and nine in ten within 7%, soft ones worst, but no intensity was compared with a measurement; none of those tests was on a magnet."}, "notes": ["By symmetry, the optical modes are 5Ag + 4B1g + B2g + 5B3g, seen in Raman spectra alone; 6B1u + 6B2u + 4B3u, seen in infrared spectra alone; and 2Au, seen in neither.", "Only a few kinds of bond are examined in naming a mode's motion, so it may also stretch others.", "The magnetic order has less symmetry than the atoms, and the modes are averaged over its domains, so any splitting that it causes is left out.", "The lines are at their harmonic, transverse frequencies. Stability away from Γ wasn't calculated. Intensities are areas, averaged over directions and for a mole of the formula as it's written. A relative one has the largest as 100, and is null where symmetry forbids the line. Brackets give the direction of the field that is absorbed. Only the main shares of the kinetic energy are given.", "The remaining notes are on the crystal's structure and ground state.", "The gap in r²SCAN+rVV10 is typically 20 to 30% too narrow, by our tests.", "r²SCAN+rVV10 can choose the wrong magnetic order, or give one to a crystal that really has none."], "caution": "Some of these results are doubtful; see the notes after them.", "values": {"infrared_active_lines": 16, "strongest_line_cm-1": 130, "its_intensity_km_per_mol": 361, "total_intensity_km_per_mol": 993, "highest_polar_longitudinal_frequency_cm-1": 244, "lines": [{"frequency_cm-1": 35, "symmetry": "B1u (∥ c)", "relative_intensity": 0, "raman_active": false, "kinetic_energy": "Cs 40%, Gd 32%, Se 27%"}, {"frequency_cm-1": 47, "symmetry": "B1g", "relative_intensity": null, "raman_active": true, "kinetic_energy": "Cs 87%"}, {"frequency_cm-1": 50, "symmetry": "B3g", "relative_intensity": null, "raman_active": true, "kinetic_energy": "Cs 98%"}, {"frequency_cm-1": 51, "symmetry": "Ag", "relative_intensity": null, "raman_active": true, "kinetic_energy": "Cs 48%, Se 29%, Zn 23%"}, {"frequency_cm-1": 52, "symmetry": "Au", "relative_intensity": null, "raman_active": false, "kinetic_energy": "Gd 61%, Se 39%"}, {"frequency_cm-1": 58, "symmetry": "B3u (∥ a)", "relative_intensity": 0, "raman_active": false, "kinetic_energy": "Cs 75%, Gd 16%"}, {"frequency_cm-1": 62, "symmetry": "B1u (∥ c)", "relative_intensity": 2, "raman_active": false, "kinetic_energy": "Cs 38%, Gd 32%, Se 28%"}, {"frequency_cm-1": 76, "symmetry": "B1g", "relative_intensity": null, "raman_active": true, "kinetic_energy": "Zn 53%, Se 35%"}, {"frequency_cm-1": 77, "symmetry": "B2u (∥ b)", "relative_intensity": 3, "raman_active": false, "kinetic_energy": "Cs 32%, Gd 31%, Se 25%"}, {"frequency_cm-1": 80, "symmetry": "Ag", "relative_intensity": null, "raman_active": true, "kinetic_energy": "Cs 50%, Se 29%, Zn 20%"}, {"frequency_cm-1": 81, "symmetry": "B2u (∥ b)", "relative_intensity": 7, "raman_active": false, "kinetic_energy": "Cs 45%, Se 31%, Zn 22%"}, {"frequency_cm-1": 83, "symmetry": "B3u (∥ a)", "relative_intensity": 0, "raman_active": false, "kinetic_energy": "Zn 45%, Se 31%, Gd 22%"}, {"frequency_cm-1": 83, "symmetry": "B3g", "relative_intensity": null, "raman_active": true, "kinetic_energy": "Se 64%, Zn 35%"}, {"frequency_cm-1": 97, "symmetry": "B1u (∥ c)", "relative_intensity": 17, "raman_active": false, "kinetic_energy": "Gd 42%, Se 41%, Zn 16%"}, {"frequency_cm-1": 113, "symmetry": "B2u (∥ b)", "relative_intensity": 0, "raman_active": false, "kinetic_energy": "Gd 74%"}, {"frequency_cm-1": 126, "symmetry": "B2g", "relative_intensity": null, "raman_active": true, "kinetic_energy": "Se 100%"}, {"frequency_cm-1": 129, "symmetry": "B1g", "relative_intensity": null, "raman_active": true, "kinetic_energy": "Se 92%"}, {"frequency_cm-1": 130, "symmetry": "Au", "relative_intensity": null, "raman_active": false, "kinetic_energy": "Se 61%, Gd 39%"}, {"frequency_cm-1": 130, "symmetry": "B3u (∥ a)", "relative_intensity": 100, "raman_active": false, "kinetic_energy": "Se 58%, Gd 35%"}, {"frequency_cm-1": 145, "symmetry": "B1g", "relative_intensity": null, "raman_active": true, "kinetic_energy": "Se 64%, Zn 35%", "motion": "stretches Zn–Se"}, {"frequency_cm-1": 145, "symmetry": "B3g", "relative_intensity": null, "raman_active": true, "kinetic_energy": "Se 97%"}, {"frequency_cm-1": 146, "symmetry": "B3u (∥ a)", "relative_intensity": 14, "raman_active": false, "kinetic_energy": "Se 63%, Zn 36%", "motion": "stretches Zn–Se"}, {"frequency_cm-1": 149, "symmetry": "B1u (∥ c)", "relative_intensity": 43, "raman_active": false, "kinetic_energy": "Se 50%, Gd 40%"}, {"frequency_cm-1": 155, "symmetry": "Ag", "relative_intensity": null, "raman_active": true, "kinetic_energy": "Se 98%"}, {"frequency_cm-1": 163, "symmetry": "B2u (∥ b)", "relative_intensity": 0, "raman_active": false, "kinetic_energy": "Se 93%"}, {"frequency_cm-1": 164, "symmetry": "Ag", "relative_intensity": null, "raman_active": true, "kinetic_energy": "Se 86%"}, {"frequency_cm-1": 172, "symmetry": "B1u (∥ c)", "relative_intensity": 45, "raman_active": false, "kinetic_energy": "Se 77%, Gd 21%"}, {"frequency_cm-1": 174, "symmetry": "B2u (∥ b)", "relative_intensity": 12, "raman_active": false, "kinetic_energy": "Se 51%, Gd 48%"}, {"frequency_cm-1": 189, "symmetry": "B3g", "relative_intensity": null, "raman_active": true, "kinetic_energy": "Se 100%"}, {"frequency_cm-1": 195, "symmetry": "Ag", "relative_intensity": null, "raman_active": true, "kinetic_energy": "Se 57%, Zn 42%", "motion": "stretches Zn–Se"}, {"frequency_cm-1": 216, "symmetry": "B2u (∥ b)", "relative_intensity": 15, "raman_active": false, "kinetic_energy": "Se 45%, Zn 42%", "motion": "stretches Zn–Se"}, {"frequency_cm-1": 231, "symmetry": "B1u (∥ c)", "relative_intensity": 14, "raman_active": false, "kinetic_energy": "Zn 57%, Se 37%", "motion": "stretches Zn–Se"}, {"frequency_cm-1": 233, "symmetry": "B3g", "relative_intensity": null, "raman_active": true, "kinetic_energy": "Zn 62%, Se 38%", "motion": "stretches Zn–Se"}]}, "structure": {"cell": {"a": 4.159, "b": 15.771, "c": 10.997}, "sites": [["Cs", "4c", 0, 0.2592, 0.25], ["Gd", "4a", 0, 0, 0], ["Zn", "4c", 0, 0.5407, 0.25], ["Se", "4c", 0, 0.9459, 0.25], ["Se", "8f", 0, 0.38, 0.5608]], "relaxed_in": "r²SCAN+rVV10", "starting_structure": "a measured one from the Crystallography Open Database"}, "ground_state": {"method": "r²SCAN+rVV10", "program": "dft", "energy_above_hull_meV_per_atom": 0, "magnetic_order": "antiferromagnetic"}, "notes_on_the_results": {"notes": ["Those differ slightly, which adds to the error of any difference between the runs, and can by itself fail a check.", "The field's k-mesh was a little too coarse. So HSE06's response is corrected by half of the change that PBEsol shows from that mesh to a converged one, since HSE06's electronic permittivity changed by about that share in our tests. Uncorrected, the mean electronic permittivity is 4.84. In our tests HSE06's electronic permittivity was 5% below the measured one in MnO, and 7 to 25% below PBEsol+U's in four oxides.", "The Born charges, as means over directions and each element's atoms, are 1.41 for Cs, 3.53 for Gd, 1.56 for Zn and −2.16 for Se. A line's dipole needn't follow from the mean Born charges, since their principal values run from 1.11 to 1.88 for Cs, from 1.64 to 4.57 for Gd, from 0.80 to 1.97 for Zn and from −3.27 to −1.16 for Se."]}, "run_times": {"this_property": ["r²SCAN+rVV10 finite-difference Γ-point phonons with their ground state (24 atoms, 24 k-points, spin-polarised): 9.5 min on 16 vCPUs (AMD EPYC).", "r²SCAN+rVV10 single point with Berry-phase polarisation, 22 runs (24 atoms, 48 k-points, spin-polarised): 29 s to 1.8 min each on 16 vCPUs, summing to 29 min.", "HSE06 single point (24 atoms, 8 k-points, spin-polarised): 54 s on 16 vCPUs (AMD EPYC).", "HSE06 DFPT permittivity and Born charges with their ground state (24 atoms, 8 k-points, spin-polarised): 60 min on 32 vCPUs (AMD EPYC).", "PBEsol single point (24 atoms, 16 k-points, spin-polarised): 26 s on 4 vCPUs (AMD EPYC).", "PBEsol single point (24 atoms, 60 k-points, spin-polarised): 24 s on 16 vCPUs (AMD EPYC).", "PBEsol single point with band energies, 2 runs (24 atoms, 60 k-points, spin-polarised): 45 s (bands at 19 k-points) and 62 s (bands at 51 k-points) on 16 vCPUs (AMD EPYC).", "PBEsol DFPT permittivity and Born charges with their ground state (24 atoms, 8 k-points, spin-polarised): 5.3 min on 16 vCPUs (AMD EPYC).", "PBEsol DFPT permittivity and Born charges with their ground state (24 atoms, 24 k-points, further k-points of its own for the field's response, spin-polarised): 4.6 min on 16 vCPUs (AMD EPYC).", "Together these used 46 vCPU-hours."]}}